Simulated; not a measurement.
{"formula": "C10H12CdN4O4", "space_group": "P-1", "property": "point defect", "of": {"defect": "Cd vacancy"}, "method": {"name": "r²SCAN+rVV10 supercell at one k-point, searched from several starting structures in PBEsol, corrected for its size, and set against HSE06's band edges", "program": "VASP 6.6.1, with our DFT code for the band edges and the permittivity, and pydefect 0.10.1 for the correction"}, "notes": ["Charges from +2 to −2 were calculated, in a supercell of 93 atoms whose images lie 9.7 Å apart. There, at one mean-value k-point, away from Γ, VASP relaxed eleven defect structures with PBEsol, and then, with r²SCAN+rVV10, the best at each charge that the defect held. A relaxation stops, often at its first step in the second functional, once it is predicted to gain under 4 meV more in the first or 8 meV in the second, and that gain is counted. One that runs out of steps may have up to 50 meV left. The size correction (after Kumagai and Oba) uses a static permittivity of 3.1 to 4.7 by axis.", "Only the nearest neighbours are listed, so longer bonds may be left out.", "The remaining notes are on the crystal's structure and ground state.", "The gap in r²SCAN+rVV10 is typically 20 to 30% too narrow, by our tests."], "caution": "Some of these results are doubtful; see the notes after them.", "structure": {"cell": {"a": 5.011, "b": 6.731, "c": 10.36, "alpha": 74.21, "beta": 84.81, "gamma": 68.72}, "sites": [["Cd", "1a", 0, 0, 0], ["C", "2i", 0.0427, 0.0159, 0.4304], ["C", "2i", 0.0324, 0.0615, 0.669], ["C", "2i", 0.2157, 0.133, 0.3636], ["C", "2i", 0.3647, 0.319, 0.9058], ["C", "2i", 0.456, 0.4723, 0.7907], ["O", "2i", 0.133, 0.2934, 0.8931], ["O", "2i", 0.4786, 0.7725, 0.9891], ["N", "2i", 0.0842, 0.0047, 0.2141], ["N", "2i", 0.2334, 0.1225, 0.2355], ["H", "2i", 0.1632, 0.1607, 0.6626], ["H", "2i", 0.3289, 0.6403, 0.7959], ["H", "2i", 0.3246, 0.2211, 0.3983], ["H", "2i", 0.3483, 0.1813, 0.1542], ["H", "2i", 0.3183, 0.5534, 0.2013], ["H", "2i", 0.5922, 0.5469, 0.3049]], "relaxed_in": "r²SCAN+rVV10", "starting_structure": "a measured one from the Crystallography Open Database"}, "values": {"stable_charges": null, "transition_levels": null, "formation_energy_with_fermi_level_at_valence_band_top_eV": null, "formation_energy_with_fermi_level_in_mid_gap_eV": null}, "ground_state": {"method": "r²SCAN+rVV10", "program": "our DFT code", "energy_above_hull_meV_per_atom": 179, "magnetic_order": "none"}, "notes_on_the_results": {"notes": ["The band edges are HSE06's, by our DFT code, 4.9 eV apart. Aligned by the mean electrostatic potential, HSE06's valence-band top lies 0.38 eV below r²SCAN+rVV10's, and its conduction-band bottom 0.42 eV above r²SCAN+rVV10's, whose gap is 4.13 eV with the supercell's settings. Unless it is said below, a deep level stays put while those edges move, so its depth changes by that edge's shift.", "The defect's levels aren't settled, since at a charge of +2 and 0 the whole cell rearranged.", "The study goes on without counting those runs of the defect, so none of the numbers below is settled. That leaves no calculated state at a charge of +2 and 0, though one there may be stable. It may lie far lower, so any formation energy below may be far too high, and any charge beyond those that were calculated is a guess. As the Fermi level rises through the gap, the defect's charge goes from 0 to −1, then −2. (0/−1) isn't settled: at a charge of 0, a state that holds its hole may be missing. (−1/−2) lies 1.59 eV above the valence-band top and 3.34 eV below the conduction-band bottom. It isn't known whether the defect can turn positive. At a charge of −1 the hole has a wide orbital made of the band's own states, so that hole's energy is counted from the valence-band top, and moves with it from r²SCAN to HSE06.", "At a charge of −1, with one unpaired electron and 48% of the atoms' spin on two O and two C, one O atom nearby moves 1.1 Å away from the site, and then has 1 C at 1.24 Å, while 3 other O atoms move 0.6 to 1.1 Å away from the site. At a charge of −2, one O atom nearby moves 1.1 Å away from the site, and then has 1 C at 1.24 Å, while 3 other O atoms move 0.7 to 1.1 Å away from the site.", "Formation energy, not settled: 3.97 eV with the Fermi level in mid-gap (7.07 eV or less at the valence-band top and −0.96 eV at the conduction-band bottom), with a chemical potential, counted from the element at 0 K, of −0.07 eV for Cd, in equilibrium with elemental C, solid CdO from the Materials Project, solid NH₃ from the Materials Project, solid NH₄CH₂O₂N from the Materials Project and solid Cd(OH)₂ from the Materials Project. By these energies the crystal can't form from H₂, N₂ and O₂ at 1000 K and 1 bar (−0.71 eV for H, −1.03 eV for N and −1.10 eV for O), so, of the growths that its competing phases allow, the one that needs the least of those gases is taken, whether or not it is the best. Where the energy is below zero, the defect would form until it had moved the Fermi level. These energies put the crystal 179 meV per atom above its competing phases of other formulas, so it is taken as level with them, which narrows the chemical potentials' range or fixes them.", "At a charge of −1 the defect can capture an electron from the conduction-band bottom, which frees 3.34 eV. Its luminescence isn't settled, since its levels aren't, so these numbers are only for information. The atoms then move, by 1.3 amu^½ Å in mass-weighted distance, and give 0.33 eV to phonons, so the emission peaks at 3.01 eV. Of that relaxation, 0.21 eV is the correction for the cell's size, mostly for the ions' polarisation beyond it. The motion and its forces are only those within the cell. By the forces that set off that motion, the phonons' mean energy is 142 meV, and so the Huang–Rhys factor is 2.3. That makes the band 0.51 eV wide at half its height in the cold, and 0.51 eV at 300 K. The two states' parabolas cross 6.9 eV up, which is the classical barrier to capture without light. Any error in HSE06's gap passes into these energies.", "At a charge of +2 and 0 at least one starting structure didn't settle, or rearranged the whole cell, and is left out.", "These further numbers aren't settled. States at a charge of +2 and 0 aren't counted, since the whole cell rearranged. If they are counted, then by r²SCAN+rVV10's own states, at +2, 0, −1 and −2, (0/−2) lies 1.89 eV above the valence-band top, the metastable (0/−1) lies 2.19 eV above the valence-band top and the uncounted state at a charge of +2 misses being stable by 2.19 eV. A carrier in a wide orbital is counted from its band edge there, and moves with it from r²SCAN to HSE06. The energy of so spread a hole depends on the cell. At its one k-point, the perfect crystal's highest filled level lies 0.01 eV below the valence-band top.", "The remaining notes are on the crystal's structure and ground state.", "Its volume ends 7% smaller and its cell's b ends 7% shorter than in the measured structure from which it began. The calculation leaves out thermal and zero-point expansion."], "on_the_method": {"known_error": "This sort of defect wasn't checked systematically, but donors' levels deeper than 0.1 eV were 0.4 eV from measured ones on average, and anion vacancies' 0.6 eV; formation energies were 0.5 eV off for Schottky and Frenkel pairs, nearly all in halides, and a like calculation of neutral oxygen vacancies was 0.8 eV off."}}, "run_times": {"this_property": ["Our DFT code, r²SCAN single point (31 atoms, 30 k-points): 12 s on 4 vCPUs (AMD EPYC).", "Our DFT code, r²SCAN single point (31 atoms, 144 k-points): 13 s on 16 vCPUs (AMD EPYC).", "Our DFT code, r²SCAN single point with band energies, 2 runs (31 atoms, 30 k-points): 7 s (bands at 29 k-points) and 16 s (bands at 129 k-points) on 16 vCPUs (AMD EPYC).", "Our DFT code, HSE06 single point with band energies (31 atoms, 24 k-points, bands at 1 k-point): 2.2 min on 16 vCPUs (Intel Xeon).", "Our DFT code, r²SCAN single point with band energies (31 atoms, 72 k-points, bands at 4 k-points): 10 s on 16 vCPUs (Intel Xeon).", "Our DFT code, r²SCAN DFPT Γ-point phonons, permittivity and Born charges with their ground state (31 atoms, 30 k-points, further k-points of its own for the field's response): 81 s on 16 vCPUs (Intel Xeon).", "pydefect, finite-size charge corrections, 17 runs: 2 to 3 s each on 4 vCPUs (AMD EPYC), summing to 40 s.", "Its runs, timed or not, include those on the perfect crystal, and any on an element, but not those behind its hull of competing phases."]}}